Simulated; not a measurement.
{"formula": "CaMoO3", "space_group": "Pnma", "property": "core-level binding energy in X-ray photoemission", "of": {"line": "Ca 2p3/2"}, "method": {"name": "r²SCAN+U (U = 2.7 eV on Mo) without the valence electrons' spin–orbit coupling, with a core electron taken out of one atom in a supercell of 80 atoms, and the valence electrons relaxed (ΔSCF)", "program": "dft", "known_error": "We have set no line with a U against a measurement. Without one, r²SCAN's own energies in crystals with a gap were usually too high, by up to 1.3 eV for a 1s line and 3.8 for others."}, "notes": ["The spins were started in the crystal's antiferromagnetic order.", "Counted from the valence band's top, an energy tells as much of that top as of the atom's charge, and a spectrum that is counted from the Fermi level would lie higher.", "The energies are the calculation's own, with no measured line to set their scale. In the supercell, the DFT code's search for a lower state of the electrons was off. Satellites, vibrations and surfaces are left out.", "The remaining notes are on the crystal's structure and ground state.", "A real form can lie above another if it is made at high pressure or temperature. DFT can also misrank two forms, as r²SCAN puts rutile above anatase, and hcp Co above bcc.", "The gap in r²SCAN+U may be too narrow, but a U on Mo or W can also open a gap in a crystal that is really a metal.", "r²SCAN+U can choose the wrong magnetic order, or give one to a crystal that really has none."], "caution": "The crystal's structure or ground state is in some doubt; see the notes after the results.", "structure": {"cell": {"a": 5.666, "b": 7.728, "c": 5.479}, "sites": [["Ca", "4c", 0.054, 0.25, 0.4831], ["Mo", "4a", 0, 0, 0], ["O", "4c", 0.47, 0.25, 0.5969], ["O", "8d", 0.2102, 0.5517, 0.6932]], "relaxed_in": "r²SCAN+U (U = 2.7 eV on Mo)", "starting_structure": "a measured one from the Crystallography Open Database"}, "values": {"binding_energy_from_the_valence_band_top_eV": 347.53, "counted_from": "the valence band's top"}, "ground_state": {"method": "r²SCAN+U", "program": "dft", "energy_above_hull_meV_per_atom": 6, "magnetic_order": "antiferromagnetic", "kind_of_order_is_decided_in_this_method": false}, "notes_on_the_results": {"notes": ["The same calculation in plain r²SCAN gives 348.17 eV.", "The hole leaves the supercell charged. The DFT code adds 0.33 eV for its periodic images, with the electrons' permittivity of 6.1 to 6.7 that it gives in PBEsol+U.", "The remaining notes are on the crystal's structure and ground state.", "The crystal lies 6 meV per atom above another structure of this formula, one from the Materials Project in space group P2_1/c, which starts out like this one and relaxes to a lower minimum.", "Against the structure on which the magnetic orders were first compared, the lowest one's relaxation strains the crystal by up to 2.0% and shifts atoms by up to 0.06 Å."]}, "run_times": {"this_property": ["r²SCAN+U single point (20 atoms, 32 k-points, spin-polarised): 18 s on 4 vCPUs (AMD EPYC).", "PBEsol+U DFPT permittivity and Born charges with their ground state (20 atoms, 90 k-points, 144-point k-mesh for the field's response in a reduced basis, spin-polarised): 3.0 min on 16 vCPUs (AMD EPYC).", "pydefect, image-charge correction: 2 s on 4 vCPUs (AMD EPYC).", "r²SCAN+U ΔSCF core-level binding energy from a ground state and a core-hole run (80 atoms, 2×2×2 k-mesh, spin-polarised): 3.5 min on 16 vCPUs (AMD EPYC).", "r²SCAN single point (20 atoms, 32 k-points, spin-polarised): 33 s on 4 vCPUs (AMD EPYC).", "r²SCAN ΔSCF core-level binding energy from a ground state and a core-hole run (80 atoms, 2×2×2 k-mesh, spin-polarised): 5.0 min on 16 vCPUs (AMD EPYC).", "Together these used 3.1 vCPU-hours."]}}